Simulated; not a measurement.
{"formula": "La2Pt4Zn3Al", "space_group": "P-4m2", "property": "Bader charges", "method": {"name": "r²SCAN, with Bader's analysis of the density", "program": "our DFT code", "known_error": "In our tests on over 100 crystals, our DFT code's and VASP's mean charges of an element differed by 0.01 e in the median, and by about 0.3 e at most, in perchlorates, where our DFT code's match a calculation with all the electrons."}, "notes": ["Sites are numbered by element in the order of the structure's list, and are given only where an element's atoms differ by 0.05 e or more.", "A Bader charge is not an oxidation state: in a salt it's usually smaller, and in an alloy it also counts how the atoms share the space.", "Our own script averages the atoms' charges, and gives any maximum of the density on a bond between two like atoms of a non-metal or metalloid to those atoms.", "Electrons between the atoms, as in an electride, count as an atom's unless the density has a maximum there.", "The values leave out spin–orbit coupling."], "structure": {"cell": {"a": 4.25, "c": 10.65}, "sites": [["La", "2g", 0, 0.5, 0.2422], ["Pt", "1a", 0, 0, 0], ["Pt", "1b", 0.5, 0.5, 0], ["Pt", "2g", 0, 0.5, 0.6322], ["Zn", "1c", 0.5, 0.5, 0.5], ["Zn", "2g", 0, 0.5, 0.8698], ["Al", "1d", 0, 0, 0.5]], "relaxed_in": "r²SCAN", "starting_structure": "a calculated one from the Alexandria database"}, "values": {"mean_charges_e": {"La": 1.67, "Pt": -1.49, "Zn": 0.29, "Al": 1.76}, "charges_of_unlike_sites_e": {"Pt1": -0.9, "Pt2": -0.91, "Pt3": -2.08, "Zn1": 0.33, "Zn2": 0.27}, "mean_basin_volumes_Å3": {"La": 21.2, "Pt": 25.6, "Zn": 13.2, "Al": 8.0}}, "ground_state": {"method": "r²SCAN", "program": "our DFT code", "energy_above_hull_meV_per_atom": 30, "magnetic_order": "none"}, "run_times": {"this_property": ["Our DFT code, r²SCAN single point with Bader charges (10 atoms, 432 k-points): 43 s on 4 vCPUs (AMD EPYC)."]}}